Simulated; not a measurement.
{"formula": "KBe2B2O4(BO3)", "space_group": "Pmn2_1", "property": "a calculation that gave no result", "of": {"calculation": "a switching path"}, "method": {"name": "a switching path, for the crystal as relaxed in r²SCAN", "program": "The DFT code for the ground state"}, "notes": ["The remaining notes are on the crystal's structure and ground state.", "A real form can lie above another if it is made at high pressure or temperature. DFT can also misrank two forms, as r²SCAN puts rutile above anatase, and hcp Co above bcc.", "The gap in r²SCAN is typically 20 to 30% too narrow, by our tests."], "structure": {"cell": {"a": 7.633, "b": 17.46, "c": 4.373}, "sites": [["K", "2a", 0, 0.135, 0], ["K", "2a", 0, 0.6453, 0.3925], ["Be", "4b", 0.1759, 0.4628, 0.2904], ["Be", "4b", 0.189, 0.9582, 0.9834], ["B", "2a", 0, 0.4908, 0.7978], ["B", "2a", 0, 0.9794, 0.4867], ["B", "4b", 0.1601, 0.8146, 0.0487], ["B", "4b", 0.1657, 0.3069, 0.3948], ["O", "2a", 0, 0.2751, 0.4345], ["O", "2a", 0, 0.492, 0.1102], ["O", "2a", 0, 0.8296, 0.1914], ["O", "2a", 0, 0.9726, 0.8], ["O", "4b", 0.1556, 0.4921, 0.6429], ["O", "4b", 0.1575, 0.9859, 0.3358], ["O", "4b", 0.1954, 0.7378, 0.001], ["O", "4b", 0.2054, 0.3739, 0.272], ["O", "4b", 0.236, 0.1276, 0.467]], "relaxed_in": "r²SCAN", "starting_structure": "a measured one from the Crystallography Open Database"}, "ground_state": {"method": "r²SCAN", "program": "dft", "energy_above_hull_meV_per_atom": 23, "magnetic_order": "none"}, "notes_on_the_results": {"notes": ["The polarisation would be the change from a reference, a non-polar structure halfway to the reversed crystal, and each one that DFT was given couldn't be relaxed, or changed too far as it relaxed.", "The remaining notes are on the crystal's structure and ground state.", "Another structure of this formula, a measured one (COD 4102582) in space group C2/c, lies 14 meV per atom below the crystal."]}, "run_times": {"this_calculation": ["r²SCAN relaxation, 10 runs (52 atoms): from 13 s (18 k-points, 2 steps) to 2.4 min (16 k-points, 18 steps) on 16 vCPUs, summing to 6.1 min.", "r²SCAN single point, 2 runs (52 atoms, 72 k-points): 12 to 18 s each on 16 vCPUs (AMD EPYC).", "Together these used 1.8 vCPU-hours."]}}